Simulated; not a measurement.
{"formula": "Cs3GeTe3", "space_group": "C2/c", "property": "effective masses", "method": {"name": "r²SCAN+rVV10 without spin–orbit coupling or phonons, as the bare bands' conductivity masses, averaged over each edge's carriers at 300 K", "program": "The DFT code and BoltzTraP2 26.3.1", "known_error": "We have no test on bands as narrow as its holes', whose masses depend strongly on the functional, and whose real carriers often hop as small polarons, while in our tests the electrons' masses of 12 semiconductors were 8% off HSE06's."}, "notes": ["A carrier's mass is the harmonic mean over directions.", "The distance to the next band is the least at one k-point, among the states within 0.1 eV of the edge.", "Spin–orbit coupling on its heavy atoms can change the masses markedly.", "Coordinates of k are in the reciprocal axes of the conventional cell.", "The remaining notes are on the crystal's structure and ground state.", "The gap in r²SCAN+rVV10 is typically 20 to 30% too narrow, by our tests."], "caution": "The crystal's structure or ground state is in some doubt; see the notes after the results.", "values": {"electron_mass_mₑ": 0.73, "electron_masses_by_direction_mₑ": {"at 12° from [101]": 0.45, "at 17° from [10−1]": 0.88, "along b": 1.3}, "electron_density_of_states_mass_mₑ": 1.2, "effective_density_of_conduction_states_at_300_K_per_cm3": 3.1e+19, "conduction_bottom_at": "near k = (1.06, 0, −0.33)", "distance_to_the_next_conduction_band_eV": 0.0, "hole_mass_mₑ": 3.8, "hole_masses_by_direction_mₑ": {"at 23° from the normal to the ab plane": 1.7, "at 6° from [10−1]": 7.2, "along b": 16}, "hole_density_of_states_mass_mₑ": 5.9, "effective_density_of_valence_states_at_300_K_per_cm3": 3.6e+20, "valence_top_at": "Γ", "distance_to_the_next_valence_band_eV": 0.0}, "structure": {"cell": {"a": 17.091, "b": 14.255, "c": 10.082, "beta": 97.01}, "sites": [["Cs", "4e", 0, 0.0823, 0.25], ["Cs", "4e", 0, 0.3915, 0.25], ["Cs", "8f", 0.0912, 0.3169, 0.6281], ["Cs", "8f", 0.2094, 0.0318, 0.6754], ["Ge", "8f", 0.1825, 0.2583, 0.0421], ["Te", "8f", 0.0832, 0.1398, 0.9223], ["Te", "8f", 0.1284, 0.4267, 0.9832], ["Te", "8f", 0.1903, 0.2305, 0.2998]], "relaxed_in": "r²SCAN+rVV10", "starting_structure": "a measured one from the Crystallography Open Database"}, "ground_state": {"method": "r²SCAN+rVV10", "program": "dft", "energy_above_hull_meV_per_atom": 0, "magnetic_order": "none"}, "notes_on_the_results": {"notes": ["The remaining notes are on the crystal's structure and ground state.", "Learned potentials relaxed some other structures of this formula and put them higher, and DFT didn't calculate them, so one may still be lower."]}, "run_times": {"this_property": ["r²SCAN+rVV10 single point with band energies, 7 runs (28 atoms, 8 k-points): from 11 s (bands at 1 k-point) to 2.5 min (bands at 320 k-points) on 16 vCPUs (AMD EPYC), summing to 9.9 min.", "BoltzTraP2, band interpolation and Boltzmann transport (28 atoms, 14 bands, 532 irreducible k-points): 11 s on 4 vCPUs (AMD EPYC).", "Together these used 2.6 vCPU-hours."]}}